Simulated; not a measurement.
{"formula": "Ni3Zn2Ge", "space_group": "Cmmm", "property": "optical response and colour of a metal", "method": {"name": "r²SCAN", "program": "dft", "known_error": "In our tests on 21 metals, its reflectance near 633 nm missed the measured one by 4 percentage points in the median, but by 19 to 28 in copper, TiN and AuAl₂, and in an earlier test by 38 in VN."}, "notes": ["The spectrum is that of independent particles, without local fields or spin–orbit coupling. The free electrons' damping isn't calculated, but taken as 0.1 eV. The transitions between bands are smeared by 0.1 eV, and their lifetimes, which would smooth peaks and dips, are left out.", "A reflectance is a flat surface's at normal incidence, and the colour is that of its mirror reflection in daylight. They and ε are means over polarisations. The film is free-standing and has that mean ε, and the sunlight is AM1.5G. The sphere is far smaller than the wavelength, and a value for a range is a mean over photon energy.", "The lowest plasmon is taken as the first energy at which ε₁ rises through zero with an ε₂ under 2, or under 5 if that zero is sharp. The strongest peak of energy loss can lie far higher. Over 8 eV ε₁ often grazes zero, so the plasmon can be many eV wide, and another zero could have counted. Its energy hasn't been tested against measurement."], "caution": "The crystal's structure or ground state is in some doubt; see the notes after the results.", "structure": {"cell": {"a": 4.031, "b": 12.146, "c": 2.891}, "sites": [["Ni", "2a", 0, 0, 0], ["Ni", "4i", 0, 0.344, 0], ["Zn", "4j", 0, 0.1749, 0.5], ["Ge", "2c", 0.5, 0, 0.5]], "relaxed_in": "r²SCAN", "starting_structure": "a calculated one from the Alexandria database"}, "values": {"unscreened_plasma_energy_of_free_electrons_eV": 6.17, "least_unscreened_plasma_energy_over_polarisations_eV": 5.85, "polarisation_of_plasmon_and_onset": "along c", "lowest_plasmon_eV": 16.38, "interband_onset_eV": null, "reflectance_percent": {"450 nm": 39, "550 nm": 47, "633 nm": 52, "650 nm": 53}, "permittivity_at_633_nm": {"ε1": -3.5, "ε2": 12}, "interband_ε2": {"0.5 eV": 48, "0.75 eV": 18, "1 eV": 11, "1.25 eV": 11, "1.5 eV": 11, "2 eV": 11, "3 eV": 6.8, "5 eV": 11}, "plasmonic_quality_−ε1/ε2_at_633_nm": 0.3, "colour_CIELAB": {"L*": 75, "a*": 0, "b*": 10, "C*": 10}, "sunlight_absorbed_by_an_opaque_piece_percent": 39, "daylight_through_a_10_nm_film_percent": 39, "width_of_hyperbolic_range_eV": 0.0, "absorption_of_a_small_sphere_in_water_um2_per_um3": {"400 to 700 nm": 25, "700 to 1350 nm": 7.5}, "mean_interband_ε2_from_800_to_2500_nm": 16}, "ground_state": {"method": "r²SCAN", "program": "dft", "energy_above_hull_meV_per_atom": 29, "magnetic_order": "none"}, "notes_on_the_results": {"notes": ["The free electrons' plasma energy is 6.17 eV (6.1 along a, 5.9 along b and 6.5 along c). The plasmon is given for light polarised along c, where the crystal conducts best. That polarisation's ε₁ first rises through zero at 2.89 eV, but with an ε₂ of 7.7 that is too damped to count as a plasmon. The lowest zero that is sharp, or has little loss, is the plasmon at 16.38 eV.", "Up to 8 eV, the mean ε₂ of the transitions between bands has a local peak of 14 at 4.2 eV. For light polarised along c, the ε₂ of the transitions between bands is already over 1 at 0.3 eV, the lowest energy that is looked at, so no onset is given. A clear window, in which it stays under 1 just above the plasmon, is looked for only where the plasmon lies under 5 eV.", "At 633 nm, depending on the polarisation, it reflects 49% along a, 54% along b and 53% along c, a contrast of 5 points.", "Between 0.5 and 5 eV, a small sphere of it in water absorbs with its most prominent peak at 2.89 eV, where its cross-section for each volume is 31 μm² per μm³ and ε is 0.03 + 7.7i for the polarisation that absorbs most. By 5 eV that cross-section has risen further, to 41. The sphere's plasmon needs ε₁ near −3.5 and a small ε₂.", "From 4.98 eV to 5.80 eV, ε₁ is negative for one polarisation and positive for another, and that is the widest of several such stretches. But to count as hyperbolic it has to be larger in size than ε₂ in both, and no such range is 0.05 eV wide. Within that stretch it comes nearest at 5.28 eV, where ε is 0.21 + 8.3i along a, 1.6 + 10i along b and −1.4 + 12i along c.", "The remaining notes are on the crystal's structure and ground state.", "Another structure of this formula, one from Alexandria in space group P-3m1, lies 13 meV per atom below the crystal."]}, "run_times": {"this_property": ["r²SCAN single point with independent-particle optics (6 atoms, 864 k-points, 432-point k-mesh for the optics, 87 bands, k·p interpolation between the k-points): 89 s on 4 vCPUs (AMD EPYC)."]}}